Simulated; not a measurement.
{"formula": "Ba2ZnSbAs", "space_group": "P2_1/m", "property": "electronic permittivity and Born charges", "method": {"name": "HSE06 perturbation theory, with the ions held, on the structure from r²SCAN+rVV10", "program": "dft", "known_error": "In our tests of HSE06 on 19 crystals without moments, the electronic permittivity was typically 2% from the measured one, and at worst 35% too low."}, "notes": ["The structure's stability wasn't tested in HSE06.", "The values leave out spin–orbit coupling.", "The remaining notes are on the crystal's structure and ground state.", "Without spin–orbit coupling, a narrow gap in r²SCAN+rVV10 of a compound of Sb, Te, Hg or Tl can be too wide as well as too narrow."], "caution": "Some of these results are doubtful; see the notes after them.", "values": {"electronic_permittivity": null, "refractive_index": null, "principal_refractive_indices": null, "birefringence": null, "reflectance_below_the_gap": null, "electronic_polarisability_Å3_per_formula_unit": null, "electronic_permittivity_tensor": null, "born_charges_e": null}, "structure": {"cell": {"a": 7.793, "b": 4.619, "c": 10, "beta": 106.35}, "sites": [["Ba", "2e", 0.195, 0.25, 0.3997], ["Ba", "2e", 0.2378, 0.25, 0.965], ["Zn", "2e", 0.5135, 0.25, 0.7354], ["Sb", "2e", 0.6757, 0.25, 0.305], ["As", "2e", 0.8265, 0.25, 0.8266]], "relaxed_in": "r²SCAN+rVV10", "starting_structure": "a calculated one from the Alexandria database"}, "ground_state": {"method": "r²SCAN+rVV10", "program": "dft", "energy_above_hull_meV_per_atom": 38, "magnetic_order": "none"}, "notes_on_the_results": {"notes": ["The numbers that follow are only as calculated, and are too unsure to count as results. The response to a field didn't converge with the k-points of our usual mesh, and no finer one was run.", "Electronic permittivity ε∞, with the ions held: 9.90 along b, and from 6.93 to 8.67 in the plane of a and c, with a mean of 8.50. Well below the gap and above the vibrations, the mean gives a refractive index of 2.915, and the birefringence is 0.514.", "Born charges in e, as means over directions: Ba1 +2.52 (principal values +2.29, +2.51 and +2.75), Ba2 +2.66 (principal values +2.38, +2.66 and +2.94), Zn +1.40 (principal values −0.26, +1.74 and +2.73), Sb −3.20 (principal values −4.38, −2.79 and −2.43), As −3.38 (principal values −4.14, −3.25 and −2.75).", "Where the gap without exact exchange is narrow or closed, as it is here, HSE06's electronic permittivity can be far off."]}, "run_times": {"this_property": ["HSE06 single point (10 atoms, 24 k-points): 19 s on 16 vCPUs (AMD EPYC).", "HSE06 DFPT permittivity and Born charges with their ground state (10 atoms, 24 k-points): 14 min on 32 vCPUs (AMD EPYC).", "Together these used 7.7 vCPU-hours."]}}